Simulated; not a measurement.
{"formula": "Y2Pt3AgGe4", "space_group": "P-4m2", "property": "optical response and colour of a metal", "method": {"name": "r²SCAN", "program": "dft", "known_error": "In our tests on 21 metals, its reflectance near 633 nm missed the measured one by 4 percentage points in the median, but by 19 to 28 in copper, TiN and AuAl₂, and in an earlier test by 38 in VN."}, "notes": ["The spectrum is that of independent particles, without local fields or spin–orbit coupling. The free electrons' damping isn't calculated, but taken as 0.1 eV. The transitions between bands are smeared by 0.1 eV, and their lifetimes, which would smooth peaks and dips, are left out.", "A reflectance is a flat surface's at normal incidence, and the colour is that of its mirror reflection in daylight. They and ε are means over polarisations. The film is free-standing and has that mean ε, and the sunlight is AM1.5G. The sphere is far smaller than the wavelength, and a value for a range is a mean over photon energy. The dip is the lowest clear local minimum from 390 to 750 nm, and its place is only rough.", "The lowest plasmon is taken as the first energy at which ε₁ rises through zero with an ε₂ under 2, or under 5 if that zero is sharp. The strongest peak of energy loss can lie far higher. Over 8 eV ε₁ often grazes zero, so the plasmon can be many eV wide, and another zero could have counted. Its energy hasn't been tested against measurement."], "structure": {"cell": {"a": 4.274, "c": 10.251}, "sites": [["Y", "2g", 0, 0.5, 0.2512], ["Pt", "1a", 0, 0, 0], ["Pt", "2g", 0, 0.5, 0.6244], ["Ag", "1b", 0.5, 0.5, 0], ["Ge", "1c", 0.5, 0.5, 0.5], ["Ge", "1d", 0, 0, 0.5], ["Ge", "2g", 0, 0.5, 0.8605]], "relaxed_in": "r²SCAN", "starting_structure": "a calculated one from the Alexandria database"}, "values": {"unscreened_plasma_energy_of_free_electrons_eV": 5.15, "least_unscreened_plasma_energy_over_polarisations_eV": 4.35, "polarisation_of_plasmon_and_onset": "across c", "lowest_plasmon_eV": 15.45, "interband_onset_eV": null, "reflectance_percent": {"450 nm": 43, "550 nm": 42, "633 nm": 53, "650 nm": 54}, "permittivity_at_633_nm": {"ε1": -3.6, "ε2": 12}, "dip_in_reflectance": {"wavelength_nm": 510, "reflectance_percent": 40}, "interband_ε2": {"0.5 eV": 42, "0.75 eV": 28, "1 eV": 23, "1.25 eV": 22, "1.5 eV": 17, "2 eV": 11, "3 eV": 11, "5 eV": 7.6}, "plasmonic_quality_−ε1/ε2_at_633_nm": 0.3, "colour_CIELAB": {"L*": 72, "a*": 8, "b*": 2, "C*": 8}, "sunlight_absorbed_by_an_opaque_piece_percent": 42, "daylight_through_a_10_nm_film_percent": 39, "width_of_hyperbolic_range_eV": 0.0, "absorption_of_a_small_sphere_in_water_um2_per_um3": {"400 to 700 nm": 20, "700 to 1350 nm": 7.0}, "mean_interband_ε2_from_800_to_2500_nm": 25}, "ground_state": {"method": "r²SCAN", "program": "dft", "energy_above_hull_meV_per_atom": 44, "magnetic_order": "none"}, "notes_on_the_results": {"notes": ["The free electrons' plasma energy is 5.15 eV (5.5 across c and 4.3 along c). The plasmon is given for light polarised across c, where the crystal conducts best. That polarisation's ε₁ first rises through zero at 2.15 eV, but with an ε₂ of 11 that is too damped to count as a plasmon. The lowest zero that is sharp, or has little loss, is the plasmon at 15.45 eV.", "Up to 8 eV, the mean ε₂ of the transitions between bands has a local peak of 12 at 2.8 eV. For light polarised across c, the ε₂ of the transitions between bands is already over 1 at 0.3 eV, the lowest energy that is looked at, so no onset is given. A clear window, in which it stays under 1 just above the plasmon, is looked for only where the plasmon lies under 5 eV.", "At 633 nm, depending on the polarisation, it reflects 50% across c and 58% along c, a contrast of 9 points by the unrounded values.", "The absorption of a small sphere of it in water has no strong, clear peak between 0.5 and 5 eV, but rises to 58 μm² per μm³ by 5 eV. The sphere's plasmon needs ε₁ near −3.5 and a small ε₂.", "From 4.24 eV to 5.48 eV, ε₁ is negative for one polarisation and positive for another, and that is the widest of several such stretches. But to count as hyperbolic it has to be larger in size than ε₂ in both, and no such range is 0.05 eV wide. Within that stretch it comes nearest at 5.28 eV, where ε is 1.1 + 6.4i across c and −1.1 + 6.7i along c."]}, "run_times": {"this_property": ["r²SCAN single point with independent-particle optics (10 atoms, 294 k-points, 147-point k-mesh for the optics, 158 bands, k·p interpolation between the k-points): 68 s on 4 vCPUs (AMD EPYC)."]}}